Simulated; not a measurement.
{"formula": "ZrB2", "space_group": "P6/mmm", "property": "a structure, formation energy and energy above competing phases from up to four learned potentials", "method": {"name": "a look by learned potentials, starting from the crystal as relaxed in r²SCAN", "program": "UPET 0.3.1; MACE 0.3.16; ASE 3.30", "run_in": "the learned potential PET-MAD", "as_run": ["Learned potentials relaxed the crystal again, with its symmetry kept, so the structure and all values here come from their relaxations and not from DFT's. They give no moments and no gap. This is PET-MAD's structure."], "in_general": "Up to four learned potentials, and not DFT, relax the crystal, its elements and its likeliest competing phases: PET-MAD 1.6 and PET-OMATPES, which learned r²SCAN, and PET-OMat and MACE-MPA-0, which learned PBE. The first that suits it gives the values. None has dispersion or tells magnetic orders apart. For nine in ten dense, nonmagnetic crystals, volume was within 1% of r²SCAN's, and energy above competing phases within 25 meV per atom. ASE relaxes each structure, and our own scripts compare their energies. A gas is taken as a solid, with a fixed correction to r²SCAN's gas in the potentials that learned that functional."}, "notes": ["potential | learned from | space group | volume (Å³ per atom) | formation energy (eV per atom) | height above the lowest mixture (meV per atom)", "Fixed settings of the potentials' relaxations of a crystal and its competing phases, unless a run says otherwise: BFGS moves the atoms and the cell together, in steps of up to 0.15 Å, until the forces are under 0.003 eV/Å or ten energies in a row lie within 0.04 meV per atom. It stops after 300 steps, or fewer in a cell of over 20 atoms, and has then settled only if its energy moved by under 2 meV per atom in the last fifth of those steps."], "values": {"volume_in_a_learned_potential_at_its_own_relaxed_structure_in_Å³_per_atom": 10.26, "formation_energy_in_a_learned_potential_at_its_own_relaxed_structures_in_eV_per_atom": -1.073, "energy_above_competing_phases_in_a_learned_potential_at_its_own_relaxed_structures_in_meV_per_atom": -248}, "structure": {"cell": {"a": 3.168, "c": 3.551}, "sites": [["Zr", "1a", 0, 0, 0], ["B", "2d", "1/3", "2/3", 0.5]], "relaxed_in": "r²SCAN", "starting_structure": "a measured one from the Crystallography Open Database"}, "notes_on_the_results": {"notes": ["Learned potentials relaxed the crystal again, with its symmetry kept, so the structure and all values here come from their relaxations and not from DFT's. They give no moments and no gap. This is PET-MAD's structure.", "Relaxed ZrB₂: space group P6/mmm, 3 atoms in the primitive cell, 10.26 Å³ per atom, 6.09 g/cm³", "{\"group\": \"P6/mmm\", \"cell\": {\"a\": 3.16, \"c\": 3.561}, \"sites\": [[\"Zr\", \"1a\", 0, 0, 0], [\"B\", \"2d\", \"1/3\", \"2/3\", 0.5]]}", "Neighbours: Zr has 12 B at 2.55 Å and 8 Zr (6 at 3.16 and 2 at 3.56 Å). B has 3 B at 1.82 Å and 6 Zr at 2.55 Å.", "PET-MAD | r²SCAN | P6/mmm | 10.26 | −1.073 | −248", "PET-OMATPES | r²SCAN | P6/mmm | 10.30 | −1.073 | −276", "PET-OMat | PBE | P6/mmm | 10.30 | −0.994 | −254", "MACE-MPA-0 | PBE | P6/mmm | 10.44 | −0.999 | −260", "Each potential's energies are on its own scale. It relaxed the elements too, and the listed phases that were likeliest to compete: 2 compounds of other formulas. In PET-MAD the energy above these competing phases is −248 meV per atom, which is the height above the mixture.", "In each potential, the lowest mixture is 79% Zr₂B₃ (from OQMD, space group Cmcm) and 21% ZrB₁₂ (from the Materials Project, space group Fm-3m), by atoms.", "Relaxing the crystal took 4 steps in PET-MAD, 4 steps in PET-OMATPES (from PET-MAD's result), 4 steps in PET-OMat and 4 steps in MACE-MPA-0."]}, "run_times": {"this_calculation": ["The learned potentials MACE-MPA-0, PET-MAD, PET-OMat and PET-OMATPES, relaxation in each, 7 runs: from 20 s (3 atoms) to 30 s (10 atoms) on 4 vCPUs (AMD EPYC), summing to 2.9 min."]}}